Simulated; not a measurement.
{"subject": "Diffusion of one Cr adatom on Pd(111)", "series": ["Adatoms on Pd(111), in which the adatom changes", "Cr adatoms on metals' close-packed faces, in which the substrate's metal changes"], "substrate": "The cell has Pd₆₄ and one adatom, in 10.96 × 10.96 Å at 60°, and is 22.1 Å high. It was cut from the fcc crystal (a = 3.875 Å in PBEsol), with close-packed rows along x, and its lowest 32 atoms are held. The clean slab was relaxed in each semilocal method, also from one random shake, which found nothing lower by over 0.02 eV. No other reconstruction was tried, whatever the real face does.", "method": {"PBEsol": "Plane-wave PAW in the DFT code, with a cutoff of 420 eV (the middle of a smooth one), 3 × 3 k-points centred on Γ, Gaussian smearing of 0.15 eV extrapolated to zero, and a dipole correction. Spin is collinear, with a free moment. Each site and saddle is converged to 0.03 eV/Å on DFT's own forces, and each saddle's DFT curvature along its path is negative or nearly zero, unless a doubt says otherwise. Forces had an SCF tolerance of 1e-6 eV an atom, which is looser than the default. Each energy had the default, and the program's search for lower electronic states. In a magnetic slab that search keeps the order of the slab's moments.", "r²SCAN+rVV10": "Converged in the same way at its own lattice constant (+0.4%), with a cutoff of 510 eV. Its points began at PBEsol's, and it had no search of its own for other sites or paths.", "RPBE": "Converged in the same way at its own lattice constant (+2.7%), with a cutoff of 420 eV. Its points began at PBEsol's, and it had no search of its own for other sites or paths.", "search": "The learned potential PET-OMat-S v1.0.0, corrected to this case's 10 PBEsol points, proposed the structures. From 6 unlike places it found 2 sites and traced 1 path between sites, and 4 exchanges with one surface atom, of which DFT followed the lowest if it came within about 0.6 eV of the hops. Every energy here is DFT's, but which sites a saddle joins, and the stability of each point in other directions, rest on that corrected potential. An exchange that DFT didn't follow can still end far below the adatom's lowest site.", "left_out": "The energies have no zero-point or thermal part, and no spin–orbit coupling. The cell is neutral, and the surface has no defects but those named."}, "known_errors": ["Against 87 measured barriers on flat faces, mostly of metals, r²SCAN+rVV10's median error is 26% (0.08 eV), more often too high than too low, which misses our mark of 20%. Between cases that share an adatom or a substrate and differ by over 0.1 eV, it has the right order in 169 of 186 pairs, with a mean error of 47% of the mean difference. The measurements have errors too, and those of different laboratories sometimes differ severalfold. On the 67 that all three have, the median errors are 25% in r²SCAN+rVV10, 26% in PBEsol and 19% in RPBE.", "Against 26 measured adsorption energies of metal atoms, nearly all on metals, r²SCAN+rVV10's median error is 26% (0.53 eV; always guessing the measured median gives 15%), and it binds too strongly in 21. That misses our mark of 10%.", "A harder search from other starts, begun on another potential, was made for 24 random cases of this sort. It changed none of 31 barriers by over 0.03 eV, and 2 more had a value in only one of the searches. Rearranged structures are only met by chance, and it met one over 0.1 eV below the usual search's lowest in 1 of those cases. In one its lowest site was 1.6 eV (20%) higher.", "In 15 random cases on flat metals, two more layers with a finer k-mesh and more vacuum changed barriers by a mean of 0.01 eV (2% of their mean size) and at most 0.03 eV, and adsorption energies by a mean of 0.04 eV (1% or less of their mean size) and at most 0.14 eV. In 1 case the larger cell gave no barrier. In one more the two cells' lowest sites were unlike structures, 2.8 eV apart.", "In 11 random cases on flat metals, a wider cell changed barriers by a mean of 0.01 eV (3% of their mean size) and at most 0.07 eV, and adsorption energies by a mean of 0.04 eV (1% of their mean size) and at most 0.11 eV. In one more the two cells' lowest sites were unlike structures, 1.1 eV apart."], "meanings": "An adsorption energy is from the clean slab and the free atom, and is negative where the atom binds. A barrier for hopping is the highest saddle on the lowest route that was found from the adatom's lowest site to a copy of it, less that site's energy. A structure counts as rearranged, and not as a site, if an atom of the slab has left its place, or if the adatom lies over 2 Å below where it would touch the slab from above (by covalent radii).", "doubts": ["Some of these results are doubtful; see the notes after them."], "energies_eV": {"barrier for hopping, in the easiest direction": {"PBEsol": 0.08, "r²SCAN+rVV10": 0.08, "RPBE": 0.071}, "adsorption energy": {"PBEsol": -3.444, "r²SCAN+rVV10": -3.113, "RPBE": -2.633}}, "agreement_between_methods": ["The barrier for hopping spans 0.009 eV among these 3 methods, or 12% of their mean size.", "The adsorption energy spans 0.811 eV among these 3 methods, or 26% of their mean size.", "They agree on the sign of each energy that more than one of them gives."], "rates_per_second": {"about": "At 25, 100, 250 and 400 °C, for crossing one copy of that saddle from the site that its barrier counts from, by transition-state theory with no tunnelling or recrossing. Every method takes PBEsol's prefactors, which treat the adatom alone, on a held slab, as a quantum harmonic oscillator. The prefactors haven't been checked against measurements, and an error of 0.1 eV in a barrier changes a rate 49-fold at 25 °C and 5.6-fold at 400 °C.", "hopping, in the easiest direction": {"prefactor": "2.3e12, 2.3e12, 2.3e12, 2.3e12 (from vibrations of 3.3, 3.3 and 5.5 THz at the site, and 4.6 and 5.6 THz across the saddle)", "note": "The barrier is under 3 kT from 25 °C in RPBE, and from 100 °C in PBEsol and r²SCAN+rVV10. The motion is then no longer by separate hops, and the rate is only a scale.", "PBEsol": "1.0e11, 1.9e11, 3.9e11, 5.7e11", "r²SCAN+rVV10": "1.0e11, 1.9e11, 3.9e11, 5.7e11", "RPBE": "1.4e11, 2.5e11, 4.7e11, 6.7e11", "fastest_over_slowest": "1.4, 1.3, 1.2, 1.2"}}, "routes_in_PBEsol": {"barrier for hopping, in the easiest direction": "Routes of this height span the whole plane. On the corrected potential one of them has 2 moves, of 1.6 and 1.6 Å, and advances by (-1.4, 2.4) Å."}, "sites_and_saddles_in_PBEsol": {"lowest site": {"place": "an fcc hollow (above no atom of the second layer)", "nearest_neighbours_A": "3 Pd at 2.43", "height_over_the_clean_slab's_outermost_atom_A": 1.8, "most_displaced_atom_of_the_slab": "Pd, by 0.06 Å", "adatom's_Bader_charge_e": 0.77, "adatom's_Hirshfeld_moment_muB": -3.78, "cell's_moment_muB": 6.02, "change_in_the_work_function_eV": -0.76, "atoms_around_the_adatom_A": "Cr 0.00 0.00 0.00; Pd 1.42 -0.82 -1.79; Pd -1.42 -0.82 -1.79; Pd 0.00 1.64 -1.79; Pd -2.73 1.58 -1.77; Pd 2.74 1.58 -1.77; Pd 0.00 -3.16 -1.77"}, "saddle of the hop": {"energy_over_the_lowest_site_eV": 0.08, "place": "a bridge", "nearest_neighbours_A": "2 Pd at 2.36", "height_over_the_clean_slab's_outermost_atom_A": 1.77, "most_displaced_atom_of_the_slab": "Pd, by 0.14 Å", "adatom's_Bader_charge_e": 0.76, "adatom's_Hirshfeld_moment_muB": -3.8, "cell's_moment_muB": 5.85, "change_in_the_work_function_eV": -0.72, "adatom's_rough_share_of_the_motion_along_the_path": 0.98, "atoms_around_the_adatom_A": "Cr 0.00 0.00 0.00; Pd -0.77 -1.28 -1.82; Pd 0.73 1.31 -1.82; Pd 1.98 -1.15 -1.68; Pd -2.03 1.17 -1.67; Pd 3.42 1.21 -1.75; Pd 0.67 -3.57 -1.75; Pd -0.71 3.59 -1.76; Pd -3.47 -1.18 -1.76; Pd -0.71 0.41 -3.99"}, "other site 1": {"energy_over_the_lowest_site_eV": 0.007, "place": "an hcp hollow (above an atom of the second layer)", "nearest_neighbours_A": "3 Pd at 2.42", "height_over_the_clean_slab's_outermost_atom_A": 1.78, "most_displaced_atom_of_the_slab": "Pd, by 0.06 Å", "adatom's_Bader_charge_e": 0.77, "adatom's_Hirshfeld_moment_muB": -3.73, "cell's_moment_muB": 6.03, "change_in_the_work_function_eV": -0.75, "atoms_around_the_adatom_A": "Cr 0.00 0.00 0.00; Pd 1.42 0.82 -1.78; Pd 0.00 -1.65 -1.78; Pd -1.43 0.82 -1.78; Pd 2.73 -1.58 -1.75; Pd 0.00 3.16 -1.75; Pd -2.74 -1.58 -1.75; Pd 0.00 0.00 -4.00"}}, "clean_surface": {"work_function_eV": {"PBEsol": 5.4, "r²SCAN+rVV10": 5.29, "RPBE": 5.04}, "top_layer's_d_band_centre_from_the_Fermi_level_eV": {"PBEsol": {"Pd": -1.79}}, "largest_Hirshfeld_moment_of_an_atom_muB": {"PBEsol": 0.0, "r²SCAN+rVV10": 0.5, "RPBE": 0.41}}, "free_atom": {"moment_muB": {"PBEsol": 6.0, "r²SCAN+rVV10": 6.0, "RPBE": 6.0}}, "notes_on_the_results": {"doubts": ["The clean slab is magnetic in r²SCAN+rVV10 (up to 0.50 μB on an atom) and RPBE (up to 0.41 μB on an atom), but not in PBEsol. That magnetism may be an error of the functional, which its values then carry."]}, "run_times": ["r²SCAN+rVV10 relaxation of a bulk metal in the DFT code (1 atoms): 9 s on 8 vCPUs (AMD EPYC).", "r²SCAN+rVV10 relaxation of a clean slab (64 atoms): 696 s on 16 vCPUs (AMD EPYC).", "PBEsol relaxation of a bulk metal in the DFT code (1 atoms): 7 s on 8 vCPUs (AMD EPYC).", "PBEsol relaxation of a clean slab, 2 runs (64 atoms): 76 to 222 s each on 16 vCPUs (AMD EPYC).", "search for sites and paths on the learned potential PET-OMat-S v1.0.0 (65 atoms): 114 s on 8 vCPUs (Intel Xeon).", "PBEsol single points that steer the search in the DFT code, 3 runs (65 atoms): 11 to 18 s each on one H100.", "search for sites and paths on the learned potential PET-OMat-S v1.0.0, corrected to the DFT points so far, 2 runs (65 atoms): 72 to 241 s each on 8 vCPUs (AMD EPYC, Intel Xeon).", "PBEsol points that settle a minimum, and its search for lower states, in the DFT code, 2 runs (65 atoms): 25 to 42 s each on one H100.", "PBEsol points that settle a saddle, and its search for lower states, in the DFT code (65 atoms): 39 s on one H100.", "PBEsol single point of a clean slab, with the search for lower states, in the DFT code (64 atoms): 229 s on 16 vCPUs (AMD EPYC).", "PBEsol states of a free atom in the DFT code (1 atoms): 10 s on 8 vCPUs (AMD EPYC).", "PBEsol single points for the adatom's vibrations in the DFT code, 2 runs (65 atoms): 26 to 32 s each on one H100.", "r²SCAN+rVV10 single point of a clean slab, with the search for lower states, in the DFT code (64 atoms): 291 s on 16 vCPUs (AMD EPYC).", "r²SCAN+rVV10 states of a free atom in the DFT code (1 atoms): 31 s on 8 vCPUs (AMD EPYC).", "r²SCAN+rVV10 points that settle a minimum, and its search for lower states, in the DFT code, 2 runs (65 atoms): 36 to 59 s each on one H100.", "r²SCAN+rVV10 points that settle a saddle, and its search for lower states, in the DFT code (65 atoms): 59 s on one H100.", "RPBE relaxation of a bulk metal in the DFT code (1 atoms): 12 s on 8 vCPUs (AMD EPYC).", "RPBE relaxation of a clean slab, 2 runs (64 atoms): 30 to 203 s each on 16 vCPUs (AMD EPYC).", "RPBE single point of a clean slab, with the search for lower states, in the DFT code (64 atoms): 193 s on 16 vCPUs (AMD EPYC).", "RPBE states of a free atom in the DFT code (1 atoms): 10 s on 8 vCPUs (AMD EPYC).", "RPBE points that settle a minimum, and its search for lower states, in the DFT code, 2 runs (65 atoms): 30 to 32 s each on one H100.", "RPBE points that settle a saddle, and its search for lower states, in the DFT code (65 atoms): 31 s on one H100."]}